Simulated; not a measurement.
{"formula": "SrFeRhSi2", "space_group": "I-4m2", "property": "Bader charges", "method": {"name": "r²SCAN, with Bader's analysis of the density", "program": "our DFT code", "known_error": "In our tests on over 100 crystals, our DFT code's and VASP's mean charges of an element differed by 0.01 e in the median, and by about 0.3 e at most, in perchlorates, where our DFT code's match a calculation with all the electrons."}, "notes": ["A Bader charge is not an oxidation state: in a salt it's usually smaller, and in an alloy it also counts how the atoms share the space.", "Our own script averages the atoms' charges, and gives any maximum of the density on a bond between two like atoms of a non-metal or metalloid to those atoms.", "Electrons between the atoms, as in an electride, count as an atom's unless the density has a maximum there.", "The remaining notes are on the crystal's structure and ground state.", "r²SCAN puts the magnetic metals Cr, Fe and Co too low in energy beside many of their compounds, so one that has been made can seem unstable, most of all where that element is among its competing phases.", "r²SCAN can give a metal moments that are too large, or that the real one lacks, and can choose the wrong order."], "caution": "The crystal's structure or ground state is in some doubt; see the notes after the results.", "values": {"mean_charges_e": {"Sr": 1.37, "Fe": 0.02, "Rh": -1.19, "Si": -0.1}, "mean_basin_volumes_Å3": {"Sr": 17.2, "Fe": 14.1, "Rh": 20.9, "Si": 18.0}}, "structure": {"cell": {"a": 4.099, "c": 10.509}, "sites": [["Sr", "2a", 0, 0, 0], ["Fe", "2c", 0, 0.5, 0.25], ["Rh", "2d", 0, 0.5, 0.75], ["Si", "4e", 0, 0, 0.362]], "relaxed_in": "r²SCAN", "starting_structure": "a calculated one, made by putting other elements into a structure from the Materials Project or the Crystallography Open Database and relaxing it with the learned potential PET-OMat"}, "ground_state": {"method": "r²SCAN", "program": "our DFT code", "energy_above_hull_meV_per_atom": 70, "magnetic_order": "antiferromagnetic"}, "notes_on_the_results": {"notes": ["The remaining notes are on the crystal's structure and ground state.", "In its magnetic order, a distortion strains the crystal by up to 0.6% and shifts atoms by up to 0.02 Å, which is averaged out in the structure that is given."]}, "run_times": {"this_property": ["Our DFT code, r²SCAN single point with Bader charges (10 atoms, 540 k-points, spin-polarised): 63 s on 16 vCPUs (AMD EPYC)."]}}